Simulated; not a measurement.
{"formula": "NaMgSbSe3", "space_group": "P2_1/m", "property": "relaxed structure and formation energy", "method": {"name": "r²SCAN+rVV10", "program": "dft"}, "notes": ["A learned potential took the relaxation's first steps, and DFT finished it. No distortion of lower symmetry was looked for, except any that an order of spins or orbitals brings, so the crystal may be unstable against one.", "The values with spin–orbit coupling rest on a further run, with no atom moved. All the others leave it out.", "The hull is built from a list of measured and predicted phases of these elements, in the same method. Most of those were relaxed by a learned potential and then loosely by DFT, which in a few left the potential's cell as it was.", "A label such as Se1 counts that element's sites, in the structure's order.", "The formation energy is relative to bcc Na, hcp Mg, rhombohedral Sb and trigonal Se.", "Our list of phases has no other structure of this formula, so none was compared.", "The gap in r²SCAN+rVV10 is typically 20 to 30% too narrow, by our tests.", "With spin–orbit coupling a gap in r²SCAN+rVV10 is usually too narrow, so it needn't be nearer the real one than the gap without."], "caution": "Some of these results are doubtful; see the notes after them.", "values": {"formation_energy_eV_per_atom": -0.958, "energy_above_hull_meV_per_atom": 34, "cohesive_energy_eV_per_atom": 3.27, "band_gap_eV": 1.33, "gap_is_direct": false, "least_direct_gap_eV": 1.44, "density_g_per_cm3": 4.76, "volume_Å3_per_atom": 23.6, "magnetic_order": "none", "formation_energy_with_spin_orbit_eV_per_atom": -0.952, "band_gap_with_spin_orbit_eV": 1.21, "least_direct_gap_with_spin_orbit_eV": 1.27, "dimensions_of_bonding": 3, "is_polar": false, "nearest_neighbours_Å": {"Mg–Se": 2.7, "Sb–Se": 2.79, "Na–Se": 2.88}, "neighbours": {"Na": "6 Se at 2.88 to 3.03 Å [NaSe₆ octahedron, angles 83 to 96°]", "Mg": "6 Se at 2.70 to 2.93 Å [MgSe₆ octahedron, angles 85 to 96°]", "Sb": "6 Se at 2.79 to 3.00 Å [SbSe₆ octahedron, angles 85 to 95°]", "Se1": "3 Mg (1 at 2.72 and 2 at 2.79 Å), 1 Na at 2.88 Å and 2 Sb at 2.95 Å", "Se2": "3 Sb (2 at 2.80 and 1 at 3.00 Å) and 3 Na (1 at 2.92 and 2 at 3.03 Å)", "Se3": "3 Mg (2 at 2.70 and 1 at 2.93 Å), 1 Sb at 2.79 Å and 2 Na at 2.95 Å"}, "shortest_distances_of_other_pairs_Å": {"Mg–Sb": 3.92, "Mg–Mg": 3.98, "Na–Mg": 3.98, "Na–Sb": 3.98}, "lowest_mixture_of_other_formulas": [{"formula": "NaSbSe2", "space_group": "C2/c", "share_of_atoms": 0.667, "formation_energy_eV_per_atom": -0.751, "structure_is_by_analogy": true}, {"formula": "MgSe", "space_group": "Fm-3m", "share_of_atoms": 0.333, "formation_energy_eV_per_atom": -1.473, "structure_is_from": "the Materials Project"}], "energy_above_that_mixture_meV_per_atom": 34}, "structure": {"cell": {"a": 7.089, "b": 4.007, "c": 9.969, "beta": 90.8}, "sites": [["Na", "2e", 0.0821, 0.25, 0.1815], ["Mg", "2e", 0.742, 0.25, 0.4953], ["Sb", "2e", 0.4037, 0.25, 0.8276], ["Se", "2e", 0.4175, 0.25, 0.3471], ["Se", "2e", 0.7453, 0.25, 1.0094], ["Se", "2e", 1.1004, 0.25, 0.646]], "relaxed_in": "r²SCAN+rVV10", "before_relaxation": {"source": "a calculated one from the Alexandria database", "space_group": "P2_1/m", "cell": {"a": 8.357, "b": 4.142, "c": 10.817, "beta": 99.05}, "sites": [["Na", "2e", 0.2191, 0.25, 0.2262], ["Mg", "2e", 0.8752, 0.25, 0.4146], ["Sb", "2e", 0.3782, 0.25, 0.8499], ["Se", "2e", 0.5722, 0.25, 0.3184], ["Se", "2e", 0.6824, 0.25, 0.9531], ["Se", "2e", 0.9727, 0.25, 0.6567]]}}, "notes_on_the_results": {"notes": ["The crystal's relaxation moved far from the starting structure.", "Through its 6 Se, Na shares edges with 4 Na, 3 Mg and 5 Sb, and corners with 3 Mg and 3 Sb. Through its 6 Se, Mg shares edges with 3 Na, 6 Mg and 3 Sb, and corners with 3 Na and 3 Sb. Through its 6 Se, Sb shares edges with 5 Na, 3 Mg and 4 Sb, and corners with 3 Na and 3 Mg.", "No moments survive from a start with parallel spins.", "The band gap is indirect, from a point near k = (0.5, 0.12, 0) to a point near k = (0.02, 0, −0.39). The least direct gap lies at the zone-boundary point k = (0, 0, 0.5). Here k is in the reciprocal axes of the conventional cell."], "on_the_method": {"known_error": "On compounds with a large volume per atom in our tests, it missed measured formation enthalpies by 0.06 eV per atom and volumes by 1.7% on average. Its competing phases and elements may have used any of our builds. Put on one zero, their energies agreed within 0.13 meV per atom in nine of ten, but about one magnetic run in fifty ended in another state."}}, "run_times": {"relaxation_and_ground_state": ["The learned potential PET-MAD, first guess at the structure, which DFT may not use (12 atoms): 9 s on 4 vCPUs (AMD EPYC).", "r²SCAN+rVV10 single point, 2 runs (12 atoms): 5 s (24 k-points) and 9 s (30 k-points, spin-polarised) on 4 vCPUs (AMD EPYC).", "r²SCAN+rVV10 single point (12 atoms, 144 k-points): 7 s on 16 vCPUs (Intel Xeon).", "r²SCAN+rVV10 relaxation, 2 runs (12 atoms): 11 s (36 k-points, 8 steps) and 12 s (30 k-points, 20 steps) on 16 vCPUs.", "r²SCAN+rVV10 single point with band energies, 2 runs (12 atoms, 36 k-points): 4 s (bands at 49 k-points) and 5 s (bands at 83 k-points) on 16 vCPUs (AMD EPYC).", "r²SCAN+rVV10 single point with band energies (12 atoms, 36 k-points, bands at 10 k-points): 5 s on 4 vCPUs (AMD EPYC).", "r²SCAN+rVV10+SOC single point with band energies, 2 runs (12 atoms, 24 k-points): 14 s (bands at 14 k-points) and 15 s (with a search for the band edges over many further k-points) on 16 vCPUs.", "Together these used 20 vCPU-minutes."]}}